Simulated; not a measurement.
{"formula": "BaIn2Ga2", "space_group": "I4/mmm", "property": "relaxed structure and formation energy", "method": {"name": "r²SCAN", "program": "dft", "known_error": "On alloys and other crystals with few anions or none in our tests, it missed measured formation enthalpies by 0.05 eV per atom and volumes by 1.5% on average. Its competing phases and elements may have used any of our builds. Put on one zero, their energies agreed within 0.13 meV per atom in nine of ten, but about one magnetic run in fifty ended in another state."}, "notes": ["A learned potential took the relaxation's first steps, and DFT finished it. No distortion of lower symmetry was looked for, except any that an order of spins or orbitals brings, so the crystal may be unstable against one.", "The hull is built from a list of measured and predicted phases of these elements, in the same method. Most of those were relaxed by a learned potential and then loosely by DFT, which in a few left the potential's cell as it was.", "The states at the Fermi level are averaged over about 0.1 eV.", "The formation energy is relative to bcc Ba, tetragonal In and α-Ga.", "Our list of phases has no other structure of this formula, so none was compared."], "values": {"formation_energy_eV_per_atom": -0.51, "energy_above_hull_meV_per_atom": 1, "cohesive_energy_eV_per_atom": 3.01, "band_gap_eV": 0.0, "states_at_fermi_level_per_eV_per_atom": 0.19, "unenhanced_sommerfeld_coefficient_mJ_per_K2_per_mol_of_atoms": 0.44, "density_g_per_cm3": 6.49, "volume_Å3_per_atom": 25.92, "magnetic_order": "none", "dimensions_of_bonding": 3, "is_polar": false, "nearest_neighbours_Å": {"Ga–Ga": 2.55, "In–Ga": 2.85, "Ba–Ga": 3.62}, "neighbours": {"Ba": "8 Ga at 3.62 Å and 8 In at 3.71 Å", "In": "4 Ga at 2.85 Å, 4 In at 3.38 Å and 4 Ba at 3.71 Å [distorted cuboctahedron]", "Ga": "1 Ga at 2.55 Å, 4 In at 2.85 Å and 4 Ba at 3.62 Å"}, "lowest_mixture_of_other_formulas": [{"formula": "BaGa4", "space_group": "I4/mmm", "share_of_atoms": 0.5, "formation_energy_eV_per_atom": -0.509, "structure_is_from": "the Materials Project"}, {"formula": "BaIn4", "space_group": "I4/mmm", "share_of_atoms": 0.5, "formation_energy_eV_per_atom": -0.513, "structure_is_from": "the Materials Project"}], "energy_above_that_mixture_meV_per_atom": 1}, "structure": {"cell": {"a": 4.785, "c": 11.318}, "sites": [["Ba", "2a", 0, 0, 0], ["In", "4d", 0, 0.5, 0.25], ["Ga", "4e", 0, 0, 0.3875]], "relaxed_in": "r²SCAN", "before_relaxation": {"source": "a calculated one from the Alexandria database", "space_group": "I4/mmm", "cell": {"a": 4.805, "c": 11.602}, "sites": [["Ba", "2a", 0, 0, 0], ["In", "4d", 0, 0.5, 0.25], ["Ga", "4e", 0, 0, 0.388]]}}, "notes_on_the_results": {"notes": ["The relaxed crystal is itself among the listed phases, one built by analogy with a form of BaGa₂Al₂.", "No moments survive from a start with parallel spins.", "Its electrons could fill whole bands, but these overlap the next by at least 1.05 eV."]}, "run_times": {"relaxation_and_ground_state": ["The learned potential PET-MAD, first guess at the structure, which DFT may not use (5 atoms): 14 s on 4 vCPUs (AMD EPYC).", "r²SCAN single point, 4 runs (5 atoms): from 6 s (75 k-points, spin-polarised) to 8 s (243 k-points, spin-polarised, light settings) on 4 vCPUs (AMD EPYC), summing to 27 s.", "r²SCAN relaxation (5 atoms, 288 k-points, 5 steps): 14 s on 4 vCPUs (AMD EPYC).", "r²SCAN relaxation (5 atoms, 864 k-points, 5 steps): 9 s on 16 vCPUs (AMD EPYC).", "r²SCAN single point with band energies (5 atoms, 400 k-points, bands at 153 k-points): 15 s on 4 vCPUs (AMD EPYC).", "Together these used 7.1 vCPU-minutes."]}}